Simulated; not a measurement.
{"formula": "C5H4INO", "space_group": "P2_1/c", "property": "relaxed structure and formation energy", "method": {"name": "r²SCAN+rVV10", "program": "dft", "known_error": "On molecular and organic crystals with hydrogen in our tests, none with a Hubbard U, it put 14 formation energies 0.1 eV per atom below their measured enthalpies, and made volumes 5% too small, on average. Its competing phases and elements may have used any of our builds. Put on one zero, their energies agreed within 0.13 meV per atom in nine of ten, but about one magnetic run in fifty ended in another state."}, "notes": ["The values with spin–orbit coupling rest on a further run, with no atom moved. All the others leave it out.", "The hull is built from a list of measured and predicted phases of these elements, in the same method. Most of those were relaxed by a learned potential and then loosely by DFT, which in a few left the potential's cell as it was.", "The formation energy leaves out zero-point energy, which matters with so much hydrogen, and in our tests those of compounds rich in N–H bonds lay 0.06 to 0.19 eV per atom below their measured enthalpies.", "The cohesive energy is relative to free atoms, and not to free molecules.", "An organic compound can lie far above the hull and still keep, since its bonds change only over high barriers.", "The groups are judged by their atoms' distances, and leave out bonds to metals.", "A label such as C1 counts that element's sites, in the structure's order.", "The formation energy is relative to graphite, H₂ molecules, O₂ molecules, N₂ molecules and solid I₂.", "In a crystal of molecules, the gap in r²SCAN+rVV10 was typically 35 to 45% narrower than by G₀W₀ in our tests."], "caution": "Some of these results are doubtful; see the notes after them.", "structure": {"cell": {"a": 9.321, "b": 5.062, "c": 13.014, "beta": 87.79}, "sites": [["C", "4e", 0.1655, 0.0003, 0.3752], ["C", "4e", 0.1773, 0.1826, 0.1209], ["C", "4e", 0.2, 0.1594, 0.5315], ["C", "4e", 0.2817, 0.6344, 0.915], ["C", "4e", 0.3037, 0.5369, 0.0135], ["H", "4e", 0.0376, 0.1903, 0.9347], ["H", "4e", 0.1157, 0.5219, 0.802], ["H", "4e", 0.2505, 0.2266, 0.1832], ["H", "4e", 0.3841, 0.5973, 0.0662], ["O", "4e", 0.0846, 0.0097, 0.1329], ["N", "4e", 0.1183, 0.1761, 0.446], ["I", "4e", 0.4038, 0.5856, 0.3343]], "relaxed_in": "r²SCAN+rVV10", "before_relaxation": {"source": "a measured one from the Crystallography Open Database", "space_group": "P2_1/c", "cell": {"a": 10.245, "b": 4.726, "c": 13.531, "beta": 92.73}, "sites": [["C", "4e", 0.1667, 0.0006, 0.3718], ["C", "4e", 0.1846, 0.1737, 0.1112], ["C", "4e", 0.2055, 0.1628, 0.5239], ["C", "4e", 0.2804, 0.6212, 0.9092], ["C", "4e", 0.3048, 0.5199, 0.0045], ["H", "4e", 0.0493, 0.2263, 0.9358], ["H", "4e", 0.129, 0.5342, 0.8072], ["H", "4e", 0.2486, 0.1924, 0.1646], ["H", "4e", 0.377, 0.5715, 0.0479], ["O", "4e", 0.0935, 0.015, 0.1241], ["N", "4e", 0.1217, 0.1731, 0.4418], ["I", "4e", 0.399, 0.6144, 0.3296]]}}, "values": {"formation_energy_eV_per_atom": -0.092, "energy_above_hull_meV_per_atom": 331, "cohesive_energy_eV_per_atom": 4.84, "band_gap_eV": 2.8, "gap_is_direct": false, "least_direct_gap_eV": 3.05, "density_g_per_cm3": 2.39, "volume_Å3_per_atom": 12.78, "magnetic_order": "none", "formation_energy_with_spin_orbit_eV_per_atom": -0.09, "band_gap_with_spin_orbit_eV": 2.77, "least_direct_gap_with_spin_orbit_eV": 3.01, "covalent_groups_of_non_metals_per_formula_unit": {"C5H4INO": 1}, "dimensions_of_bonding": 0, "is_polar": false, "nearest_neighbours_Å": {"H–N": 1.03, "C–H": 1.08, "C–O": 1.24, "C–N": 1.34, "C–C": 1.4, "C–I": 2.08}, "neighbours": {"C1": "1 H at 1.08 Å, 1 N at 1.34 Å and 1 C at 1.40 Å (N–C–C 108°)", "C2": "1 H at 1.10 Å, 1 O at 1.24 Å and 1 C at 1.42 Å (O–C–C 126°)", "C3": "1 N at 1.37 Å and 2 C at 1.40 and 1.42 Å", "C4": "2 C at 1.40 Å (108° apart) and 1 I at 2.08 Å", "C5": "1 H at 1.08 Å and 2 C at 1.40 Å (C–C–C 106°)", "H1": "1 N at 1.03 Å, facing 1 O at 1.78 Å (N–H···O 159°)", "H2, H3 and H4": "1 C at 1.08 to 1.10 Å", "O": "1 C at 1.24 Å", "N": "1 H at 1.03 Å and 2 C at 1.34 and 1.37 Å (C–N–C 110°)", "I": "1 C at 2.08 Å"}, "lowest_mixture_of_other_formulas": [{"formula": "NH4I", "space_group": "P4/nmm", "share_of_atoms": 0.5, "formation_energy_eV_per_atom": -0.499, "structure_is_from": "the Materials Project"}, {"formula": "C", "share_of_atoms": 0.375}, {"formula": "CO2", "space_group": "Pa-3", "share_of_atoms": 0.125, "formation_energy_eV_per_atom": -1.384, "structure_is_from": "the Materials Project"}], "energy_above_that_mixture_meV_per_atom": 331}, "measured": ["The calculation began from the structure of COD 2215617 (doi:10.1107/S1600536807044534).", "Measured: volume 13.63 Å³/atom (295 K, diffraction)."], "notes_on_the_results": {"notes": ["DFT reaches this structure both by itself and after a learned potential has taken the relaxation's first steps. No distortion of lower symmetry was looked for, except any that an order of spins or orbitals brings, so the crystal may be unstable against one.", "Its volume ends 6% smaller and its cell's a ends 9% shorter than in the measured structure from which it began. The calculation leaves out thermal and zero-point expansion.", "The strongest bonds, judged by their lengths, form separate C₅H₄ONI groups, and the shortest contact between those is H–O at 1.78 Å. Between atoms other than H it is O–N at 2.76 Å.", "Another structure of this formula, in space group Pna2_1, made of separate C₅H₄ONI molecules whose atoms are bonded differently, lies 19 meV per atom below the crystal. That structure has a formation energy of −0.111 eV per atom and 12.8 Å³ per atom, and is listed with 48 atoms in its primitive cell. On its own mesh of k-points, that structure's gap is 3.5 eV in r²SCAN+rVV10.", "The relaxed crystal is itself among the listed phases, and the Materials Project or the COD lists a sample in its space group.", "No moments survive from a start with parallel spins.", "The band gap is indirect, from the zone-boundary point k = (0.5, 0.5, 0.5) to the zone-boundary point k = (0.5, 0, 0). The least direct gap lies at Γ. Here k is in the reciprocal axes of the conventional cell."]}, "run_times": {"relaxation_and_ground_state": ["The learned potential PET-MAD, first guess at the structure, which DFT may not use (48 atoms): 22 s on 4 vCPUs (Intel Xeon).", "r²SCAN+rVV10 single point, 3 runs (48 atoms): from 6 s to 7 s (both of those: 16 k-points, spin-polarised) on 16 vCPUs, summing to 19 s.", "r²SCAN+rVV10 relaxation, 6 runs (48 atoms): from 4 s (12 k-points, 2 steps) to 55 s (12 k-points, 14 steps) on 16 vCPUs, summing to 2.7 min.", "r²SCAN+rVV10 single point with band energies, 2 runs (48 atoms, 16 k-points): 6 s (bands at 26 k-points) and 32 s (bands at 57 k-points) on 16 vCPUs.", "r²SCAN+rVV10+SOC single point with band energies (48 atoms, 12 k-points, bands at 10 k-points): 25 s on 16 vCPUs (Intel Xeon).", "Together these used 67 vCPU-minutes."]}}